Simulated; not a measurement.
{"material": "amorphous SiO₂/largely crystalline HfO₂ with an oxide layer of 50% Nb and 50% Ta", "family": "dipole layers between amorphous silica and largely crystalline hafnia", "design": {"dopant": "Nb", "codopant": "Ta", "share": 50}, "added_cations_1e14_per_cm2": {"Nb": 3.63, "Ta": 3.63}, "method": "Learned potentials made this structure. NEP89 quenched the two films, and PET-MAD relaxed them, and then, with every mass set to 25 u, melted the middle of the stack at 5000 K, held it at 3200 K for 4.5 ps, cooled it to 1400 K in 9 ps and then to 100 K, and relaxed it. r²SCAN at 500 eV (PAW, Γ point, dipole correction) then relaxed it for up to 12 steps, towards 0.12 eV/Å. Atoms tagged 0 stayed where the potentials put them, and those tagged 2 moved as one body. The undoped stacks' and crystalline oxides' values were calculated beforehand in the DFT code, with the same PAW files. A threshold shift is the vacuum step of a blank, which is the same stack with a layer of HfO₂, less this stack's.", "check_against_measurements": "This method missed its check: for six elements, differences between mean shifts were 0.32 V off, where 0.25 was allowed and predicting no change gives 0.44. That supports a large change's direction, and not its size. The other quantities are unchecked. No measured shift was compared for Nb.", "limits": "There is no silicon channel, gate metal or fixed charge, and the layer was put at the interface by hand. The potentials have no explicit long-range electrostatics. PET-MAD's energies favour large dipoles more than r²SCAN's do, so it probably exaggerates differences between layers. The slab's free faces can set its gap. The melt's height is fixed by an assumed volume for each oxide, which the added thickness mostly repeats.", "note": "This is one small glass. Its step scatters from glass to glass by 0.6 to 1.2 V, depending on the layer, so only the mean of many is a prediction. A state's shares are as the DFT code divides it among the atoms, and another division would give other shares.", "zero_of_the_shifts": "The blank only adds HfO₂ to HfO₂, which should shift nothing, yet its vacuum step lies 0.26 ± 0.05 V from that of the stack with no layer, for an unknown cause. So the zero of these shifts is unsure by about that much, and those from the blank were mostly more negative than the measured ones. This layer's mean shift is negative from the blank and positive from the stack with no layer, so the calculation doesn't show which way it moves a threshold.", "threshold_shift_of_all_cells_V": {"mean": -0.201, "standard_error": 0.067, "cells": 128, "mean_from_the_stack_with_no_layer": 0.063}, "r2SCAN": {"vacuum_step_hafnia_less_silica_eV": -1.293, "slab_gap_eV": 2.982, "highest_filled_state_shares": {"O": 0.95, "Si": 0.0, "Hf": 0.05, "Nb": 0.0, "Ta": 0.0}, "lowest_empty_state_shares": {"O": 0.32, "Si": 0.01, "Hf": 0.04, "Nb": 0.61, "Ta": 0.03}, "threshold_shift_V": -0.71, "largest_force_left_eV_per_angstrom": 0.445, "dopants": {"Nb": {"effective_coordination_number": 4.89, "oxygen_bond_angstrom": 1.925, "share_of_its_oxygens_on_Si": 0.26, "share_of_its_oxygens_on_Hf": 0.53}, "Ta": {"effective_coordination_number": 5.35, "oxygen_bond_angstrom": 1.962, "share_of_its_oxygens_on_Si": 0.29, "share_of_its_oxygens_on_Hf": 0.57}}, "Si_O_Si_bridges": 41, "oxygens_on_one_Si": 14, "O_O_bonds": 0}, "structure_from_the_learned_potentials": {"cell_angstrom": [10.5, 10.5, 31.0], "elements": "O O Si O Si Si Si O O O O Si O O O O O O O Si O Si O Si O Si Si O O Si O Si O O O O O Si O O Si O Si Si O O Si O O O O Si Si O O O Si O Si O O O O O O O O Si O Si Si O Hf O O Hf O Hf O O Hf O Hf O O O O O Hf Hf O O Hf O O O O Hf O O Hf O O O O O O O Hf Hf O O O O Hf O Hf O Hf Hf O O Hf Hf Hf O O Hf O O Hf O Hf O O O O Hf O Hf O O O O O Nb O Ta O Nb O O Ta O O Nb O O O O O O Ta O O O Nb O Ta O O O", "tags": "0111000110110110100101010110110110111100010001011111101100011000100111012211111112222121122112112121121111221221212222211222112122222111221121211111111111111111111111111111", "positions_angstrom": [[1.367, 3.552, 9.501], [1.25, 5.24, 11.844], [6.895, 4.877, 9.988], [5.123, 4.714, 13.064], [2.68, 0.043, 7.706], [1.785, 3.06, 8.004], [7.221, 2.867, 6.389], [5.228, 0.443, 15.963], [8.849, 9.156, 11.451], [1.906, 1.447, 7.937], [6.267, 9.273, 11.796], [4.804, 8.839, 12.346], [5.672, 4.278, 9.092], [6.012, 8.649, 14.681], [4.279, 7.085, 15.981], [3.459, 10.0, 9.052], [4.27, 2.387, 13.803], [0.466, 3.497, 7.079], [2.461, 7.602, 9.031], [0.608, 1.282, 12.863], [6.526, 1.433, 5.988], [1.933, 8.304, 15.113], [8.234, 2.994, 7.742], [7.511, 9.932, 11.021], [9.153, 5.465, 7.012], [5.863, 6.097, 12.615], [7.065, 2.443, 11.593], [6.089, 9.77, 7.222], [7.678, 1.012, 11.24], [8.475, 2.344, 14.25], [8.081, 5.749, 9.33], [10.462, 9.098, 11.33], [0.762, 2.585, 11.892], [5.876, 3.805, 6.602], [1.911, 1.116, 13.829], [0.323, 7.655, 11.985], [4.827, 7.304, 12.862], [1.611, 3.767, 11.157], [10.291, 7.312, 8.325], [7.688, 7.738, 7.8], [4.943, 3.433, 7.913], [7.415, 2.732, 13.122], [8.811, 6.591, 8.132], [9.366, 3.856, 6.859], [3.839, 0.305, 6.558], [3.717, 8.633, 11.16], [5.399, 0.698, 6.954], [3.166, 3.568, 11.583], [10.418, 5.828, 14.06], [9.002, 3.746, 14.787], [4.265, 10.104, 13.209], [0.898, 6.456, 12.919], [9.588, 5.151, 15.309], [5.242, 8.067, 9.012], [7.66, 3.63, 10.685], [3.162, 9.357, 15.407], [3.756, 8.474, 9.583], [8.5, 3.417, 5.47], [6.584, 8.789, 8.389], [5.454, 2.509, 11.494], [2.029, 7.249, 13.86], [1.533, 9.385, 7.409], [3.312, 3.668, 7.702], [7.314, 9.8, 9.438], [9.694, 1.448, 13.651], [0.505, 9.265, 9.802], [5.182, 1.82, 8.145], [7.884, 7.74, 18.112], [6.203, 5.883, 11.049], [4.481, 3.336, 12.495], [1.046, 8.33, 8.588], [0.572, 10.387, 12.067], [8.413, 9.564, 23.996], [4.915, 0.499, 25.523], [5.228, 2.553, 17.59], [1.383, 0.072, 19.703], [0.889, 1.092, 21.329], [4.986, 8.971, 16.473], [8.417, 9.393, 21.804], [5.122, 9.316, 21.679], [10.142, 2.581, 21.402], [10.161, 5.432, 23.714], [1.409, 4.313, 24.0], [3.163, 0.176, 23.711], [3.162, 5.423, 23.705], [9.412, 8.086, 17.566], [10.163, 0.181, 23.703], [7.849, 6.23, 18.601], [10.096, 2.911, 17.63], [6.663, 6.899, 25.096], [1.411, 0.498, 25.524], [3.482, 3.891, 19.562], [4.657, 0.21, 19.846], [1.408, 2.94, 25.474], [3.027, 10.068, 20.812], [10.339, 1.378, 16.31], [4.908, 2.941, 25.478], [8.516, 5.247, 20.156], [3.161, 2.897, 23.518], [7.506, 8.652, 19.456], [6.626, 2.838, 21.456], [8.41, 5.752, 25.53], [0.826, 9.69, 17.663], [1.092, 4.06, 21.74], [1.745, 6.0, 18.33], [10.167, 9.284, 19.868], [10.162, 8.155, 23.517], [6.662, 8.153, 23.513], [6.768, 8.137, 21.401], [10.163, 6.902, 25.102], [4.912, 5.75, 25.519], [2.92, 6.076, 20.788], [10.163, 2.905, 23.516], [10.124, 1.31, 19.119], [3.163, 6.896, 25.093], [3.162, 8.149, 23.509], [10.164, 1.648, 25.098], [6.664, 0.18, 23.706], [6.663, 1.646, 25.101], [1.587, 4.688, 19.918], [1.743, 7.421, 16.514], [8.414, 0.498, 25.524], [1.412, 9.563, 23.995], [3.163, 1.646, 25.102], [10.004, 8.021, 21.434], [5.239, 1.59, 21.122], [8.412, 8.193, 25.47], [3.242, 8.102, 21.323], [4.912, 8.191, 25.467], [8.414, 2.94, 25.472], [4.912, 4.308, 23.999], [6.663, 5.428, 23.708], [8.413, 4.315, 24.001], [9.988, 3.915, 19.656], [8.274, 1.598, 21.036], [8.465, 4.032, 21.878], [1.414, 8.192, 25.468], [4.914, 9.562, 23.995], [3.065, 1.118, 18.884], [8.498, 0.138, 19.609], [1.414, 5.751, 25.525], [6.585, 0.738, 18.986], [6.657, 2.901, 23.521], [10.434, 6.58, 19.953], [10.374, 4.667, 16.644], [3.306, 2.642, 17.636], [4.72, 9.258, 18.41], [9.953, 10.063, 16.34], [7.621, 1.58, 15.394], [7.566, 7.748, 14.887], [0.644, 9.257, 15.023], [8.306, 6.747, 21.499], [4.74, 5.158, 20.281], [8.699, 9.199, 15.02], [2.084, 8.369, 19.409], [3.357, 6.026, 17.126], [5.246, 6.898, 20.999], [7.224, 6.554, 13.389], [6.591, 4.36, 19.998], [8.335, 0.021, 17.47], [3.328, 4.313, 16.509], [6.871, 8.041, 16.889], [3.64, 0.789, 14.568], [8.449, 6.215, 15.728], [1.364, 8.562, 21.921], [8.042, 2.794, 17.726], [0.757, 7.711, 18.335], [2.86, 1.632, 16.214], [6.822, 1.511, 17.148], [4.631, 6.02, 18.464], [5.016, 4.225, 21.916], [1.513, 3.207, 18.324]]}, "structure_after_r2SCAN": {"cell_angstrom": [10.5, 10.5, 31.0], "elements": "O O Si O Si Si Si O O O O Si O O O O O O O Si O Si O Si O Si Si O O Si O Si O O O O O Si O O Si O Si Si O O Si O O O O Si Si O O O Si O Si O O O O O O O O Si O Si Si O Hf O O Hf O Hf O O Hf O Hf O O O O O Hf Hf O O Hf O O O O Hf O O Hf O O O O O O O Hf Hf O O O O Hf O Hf O Hf Hf O O Hf Hf Hf O O Hf O O Hf O Hf O O O O Hf O Hf O O O O O Nb O Ta O Nb O O Ta O O Nb O O O O O O Ta O O O Nb O Ta O O O", "tags": "0111000110110110100101010110110110111100010001011111101100011000100111012211111112222121122112112121121111221221212222211222112122222111221121211111111111111111111111111111", "positions_angstrom": [[1.367, 3.552, 9.501], [1.24, 5.096, 11.853], [6.922, 4.826, 9.971], [5.106, 4.657, 13.116], [2.68, 0.043, 7.706], [1.785, 3.06, 8.004], [7.221, 2.867, 6.389], [5.284, 0.246, 15.898], [8.873, 9.084, 11.425], [1.906, 1.447, 7.937], [6.313, 9.161, 11.758], [4.854, 8.755, 12.312], [5.672, 4.278, 9.092], [6.1, 8.504, 14.612], [4.352, 6.831, 15.912], [3.459, 10.0, 9.052], [4.308, 2.313, 13.87], [0.466, 3.497, 7.079], [2.461, 7.602, 9.031], [0.674, 1.136, 12.835], [6.526, 1.433, 5.988], [1.988, 8.106, 15.07], [8.234, 2.994, 7.742], [7.542, 9.884, 11.023], [9.153, 5.465, 7.012], [5.858, 6.009, 12.6], [7.187, 2.436, 11.647], [6.089, 9.77, 7.222], [7.708, 0.949, 11.352], [8.588, 2.171, 14.275], [8.081, 5.749, 9.33], [10.48, 8.987, 11.326], [0.794, 2.436, 11.853], [5.876, 3.805, 6.602], [1.985, 0.999, 13.773], [0.303, 7.525, 11.982], [4.83, 7.224, 12.835], [1.639, 3.648, 11.158], [10.291, 7.312, 8.325], [7.688, 7.738, 7.8], [4.943, 3.433, 7.913], [7.729, 2.844, 13.107], [8.811, 6.591, 8.132], [9.366, 3.856, 6.859], [3.839, 0.305, 6.558], [3.726, 8.598, 11.158], [5.399, 0.698, 6.954], [3.193, 3.434, 11.614], [10.383, 5.636, 14.064], [9.273, 3.378, 15.127], [4.355, 10.03, 13.173], [0.86, 6.299, 12.909], [9.603, 4.984, 15.367], [5.242, 8.067, 9.012], [7.701, 3.562, 10.622], [3.237, 9.141, 15.3], [3.756, 8.474, 9.583], [8.5, 3.417, 5.47], [6.584, 8.789, 8.389], [5.573, 2.478, 11.626], [2.03, 7.041, 13.823], [1.533, 9.385, 7.409], [3.312, 3.668, 7.702], [7.314, 9.8, 9.438], [9.776, 1.262, 13.652], [0.505, 9.265, 9.802], [5.182, 1.82, 8.145], [7.874, 7.4, 18.064], [6.186, 5.777, 11.045], [4.506, 3.26, 12.552], [1.046, 8.33, 8.588], [0.64, 10.229, 12.082], [8.384, 9.083, 23.942], [4.886, 0.018, 25.469], [5.09, 2.035, 17.758], [1.354, -0.312, 19.767], [0.849, 0.698, 21.358], [5.019, 8.718, 16.356], [8.403, 8.974, 21.774], [5.036, 8.802, 21.818], [10.101, 2.192, 21.281], [10.131, 4.951, 23.66], [1.379, 3.832, 23.946], [3.134, -0.305, 23.657], [3.132, 4.942, 23.651], [9.408, 7.722, 17.527], [10.134, -0.3, 23.649], [7.8, 5.885, 18.534], [10.0, 2.789, 17.479], [6.634, 6.418, 25.042], [1.382, 0.017, 25.47], [3.391, 3.571, 19.481], [4.565, 0.118, 19.466], [1.379, 2.459, 25.42], [3.169, 9.734, 20.605], [10.409, 1.164, 16.305], [4.878, 2.46, 25.424], [8.373, 4.855, 20.094], [3.131, 2.416, 23.464], [7.488, 8.327, 19.385], [6.583, 2.418, 21.404], [8.381, 5.27, 25.476], [0.797, 9.379, 17.633], [1.049, 3.655, 21.628], [1.871, 5.731, 18.262], [10.111, 8.934, 19.817], [10.132, 7.673, 23.463], [6.632, 7.672, 23.459], [6.722, 7.806, 21.35], [10.133, 6.421, 25.048], [4.883, 5.269, 25.465], [2.91, 5.743, 20.76], [10.134, 2.424, 23.462], [10.112, 1.042, 19.112], [3.134, 6.415, 25.039], [3.133, 7.668, 23.455], [10.134, 1.167, 25.044], [6.634, -0.301, 23.652], [6.634, 1.165, 25.047], [1.482, 4.431, 19.848], [1.815, 7.195, 16.451], [8.384, 0.017, 25.47], [1.383, 9.082, 23.941], [3.133, 1.165, 25.048], [9.986, 7.652, 21.371], [5.3, 1.081, 21.037], [8.382, 7.712, 25.416], [3.255, 7.799, 21.272], [4.882, 7.71, 25.413], [8.385, 2.459, 25.418], [4.882, 3.827, 23.945], [6.634, 4.946, 23.654], [8.383, 3.834, 23.948], [9.896, 3.612, 19.549], [8.226, 1.192, 20.965], [8.426, 3.611, 21.81], [1.385, 7.711, 25.414], [4.884, 9.081, 23.941], [2.799, 0.885, 18.813], [8.509, -0.19, 19.51], [1.385, 5.27, 25.471], [6.614, 0.35, 18.84], [6.628, 2.42, 23.467], [10.506, 6.227, 19.895], [10.35, 4.724, 16.79], [3.19, 2.418, 17.609], [4.664, 8.977, 18.267], [10.039, 9.856, 16.287], [7.609, 1.359, 15.267], [7.615, 7.542, 14.856], [0.733, 9.1, 14.965], [8.274, 6.382, 21.39], [4.668, 4.794, 20.254], [8.808, 8.924, 14.958], [2.037, 8.036, 19.378], [3.438, 5.742, 17.051], [5.278, 6.53, 20.819], [7.253, 6.441, 13.309], [6.525, 3.951, 19.945], [8.357, -0.212, 17.336], [3.373, 4.018, 16.419], [6.889, 7.775, 16.827], [3.691, 0.663, 14.537], [8.303, 5.882, 15.644], [1.348, 8.358, 21.822], [7.953, 2.554, 17.64], [0.768, 7.372, 18.25], [2.858, 1.332, 16.197], [6.808, 1.196, 17.061], [4.684, 5.617, 18.386], [4.96, 3.792, 21.844], [1.405, 3.03, 18.183]]}, "run_times": ["melt and quench of 2 cells with the learned potential PET-MAD, 64 runs (172 atoms): 2,566 to 5,999 s each on 4 vCPUs (AMD EPYC, Intel Xeon).", "r²SCAN relaxation, 128 runs (172 atoms): 135 to 1,030 s each on 16 vCPUs (AMD EPYC, Intel Xeon).", "HSE06 single point, 4 runs (172 atoms): 442 to 1,088 s each on 16 vCPUs (AMD EPYC, Intel Xeon)."]}